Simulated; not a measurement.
{"formula": "CoTi(PO4)2", "space_group": "P-1", "property": "electronic permittivity and Born charges", "method": {"name": "HSE06 perturbation theory, with the ions held, on the structure from r²SCAN+U (U = 2.3 eV on Co and 1.4 eV on Ti), in its magnetic order", "program": "dft", "known_error": "In our tests of HSE06 on 15 magnetic insulators, beside four in which it gave no value or didn't finish, the electronic permittivity was typically 6% from the measured one, and no crystal's mean error was much over 10%, except in two compounds of Eu, whose values were 20 and 51% too high."}, "notes": ["The indices and the reflectance, at normal incidence, hold well below the gap and above the vibrations, and the polarisability is by Clausius and Mossotti's relation. A single permittivity is a mean over directions, and the single index and the reflectance follow from the mean electronic permittivity. The principal indices are listed lowest first, and the birefringence is their spread.", "Tensors have x along a and y in the plane of a and b, and a Born tensor is that of the atom at its site's listed position, with a row for each direction of the field. An element's sites are numbered in the structure's order.", "The structure's stability wasn't tested in HSE06.", "The remaining notes are on the crystal's structure and ground state.", "In our tests on oxides, the gap in r²SCAN with a U missed measured ones by 0.5 eV on average, and was about as often too wide as too narrow.", "r²SCAN+U can choose the wrong magnetic order, or give one to a crystal that really has none.", "With a U, an order of the d orbitals can distort a crystal far more than it really does."], "structure": {"cell": {"a": 4.857, "b": 5.846, "c": 9.832, "alpha": 90.08, "beta": 90.81, "gamma": 90.38}, "sites": [["Co", "2i", 0.0504, 0.2489, 0.2732], ["Ti", "2i", 0.4535, 0.2497, 0.7739], ["P", "2i", 0.1275, 0.7496, 0.4057], ["P", "2i", 0.4243, 0.7503, 0.9061], ["O", "2i", 0.1622, 0.7469, 0.5564], ["O", "2i", 0.1769, 0.2474, 0.6373], ["O", "2i", 0.2689, 0.2453, 0.1063], ["O", "2i", 0.2782, 0.5499, 0.3312], ["O", "2i", 0.2798, 0.9581, 0.8352], ["O", "2i", 0.2833, 0.9498, 0.3333], ["O", "2i", 0.2841, 0.5423, 0.8315], ["O", "2i", 0.3471, 0.7465, 0.0578]], "relaxed_in": "r²SCAN+U (U = 2.3 eV on Co and 1.4 eV on Ti)", "starting_structure": "a calculated one from the Materials Project"}, "values": {"electronic_permittivity": 3.39, "refractive_index": 1.84, "principal_refractive_indices": [1.824, 1.832, 1.866], "birefringence": 0.042, "reflectance_below_the_gap": 0.088, "electronic_polarisability_Å3_per_formula_unit": 14.8, "electronic_permittivity_tensor": [[3.34, 0, 0.04], [0, 3.36, 0], [0.04, 0, 3.47]], "born_charges_e": [{"site": "Co", "mean": 2.5, "tensor": [[2.48, 0.06, -0.08], [0.05, 2.57, 0], [-0.37, -0.05, 2.45]]}, {"site": "Ti", "mean": 4.91, "tensor": [[4.65, 0.01, 0.42], [0.01, 5.05, -0.02], [0.69, 0.02, 5.04]]}, {"site": "P1", "mean": 3.93, "tensor": [[4.78, -0.01, -0.39], [0, 2.46, 0], [0.42, -0.03, 4.56]]}, {"site": "P2", "mean": 4.11, "tensor": [[2.96, -0.03, 0.33], [-0.04, 4.61, 0.04], [-0.24, -0.02, 4.78]]}, {"site": "O1", "mean": -1.8, "tensor": [[-1.25, -0.01, 0.24], [-0.02, -1.02, 0], [0.2, 0.01, -3.12]]}, {"site": "O2", "mean": -2.23, "tensor": [[-3.67, 0, -1.59], [0.01, -0.93, 0], [-1.52, 0, -2.08]]}, {"site": "O3", "mean": -1.56, "tensor": [[-1.99, 0, 0.46], [0, -1.22, 0.01], [0.63, 0.01, -1.48]]}, {"site": "O4", "mean": -1.83, "tensor": [[-2.04, -0.18, 0.79], [-0.41, -1.89, -0.11], [0.59, 0, -1.57]]}, {"site": "O5", "mean": -2.07, "tensor": [[-1.44, -0.24, -0.32], [-0.22, -3.29, 0.84], [-0.26, 0.72, -1.48]]}, {"site": "O6", "mean": -1.83, "tensor": [[-2.07, 0.16, 0.81], [0.39, -1.86, 0.1], [0.6, 0, -1.56]]}, {"site": "O7", "mean": -2.07, "tensor": [[-1.4, 0.24, -0.29], [0.25, -3.29, -0.86], [-0.31, -0.67, -1.51]]}, {"site": "O8", "mean": -2.08, "tensor": [[-1.02, 0, -0.36], [0, -1.18, 0], [-0.42, 0.01, -4.02]]}]}, "ground_state": {"method": "r²SCAN+U", "program": "dft", "energy_above_hull_meV_per_atom": 34, "magnetic_order": "antiferromagnetic"}, "notes_on_the_results": {"notes": ["The remaining notes are on the crystal's structure and ground state.", "The crystal's structure is within 0.1 Å of space group P2_1/m.", "The crystal's relaxation began in space group P2_1/m with 24 atoms in the primitive cell, and didn't keep that symmetry."]}, "run_times": {"this_property": ["HSE06 single point (48 atoms, 8 k-points, spin-polarised): 35 min on 16 vCPUs (Intel Xeon).", "HSE06 DFPT permittivity and Born charges with their ground state (48 atoms, 8 k-points, further k-points of its own for the field's response, spin-polarised): 10 min on 32 vCPUs (AMD EPYC).", "Together these used 15 vCPU-hours."]}}